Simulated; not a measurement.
{"formula": "TiMnCo", "space_group": "Imma", "property": "plasma frequency and Fermi velocity", "method": {"name": "r²SCAN", "program": "The DFT code and BoltzTraP2 26.3.1", "known_error": "In our tests on 28 metals, its plasma frequencies missed the measured ones by 13% in the median and were mostly too high, most of all in the magnets Fe and FeSn, at 1.7 and 2.6 times the measured."}, "notes": ["BoltzTraP2 interpolated the bands from 428 irreducible k-points. The sums over the Fermi surface are at 300 K, without spin–orbit coupling. The plasma frequency is Drude's, unscreened. All electrons are taken to have one mean free path λ, which isn't calculated. Correlations that make electrons heavier are left out.", "These are the figures of the magnetic order that is given, and can change much with that order.", "The remaining notes are on the crystal's structure and ground state.", "r²SCAN puts the magnetic metals Cr, Fe and Co too low in energy beside many of their compounds, so one that has been made can seem unstable, most of all where that element is among its competing phases.", "r²SCAN can give a metal moments that are too large, or that the real one lacks, and can choose the wrong order."], "values": {"plasma_frequency_eV": 3.32, "rms_fermi_velocity_1e5_m_per_s": 3.31, "resistivity_times_mean_free_path_1e-16_ohm_m2": 16.4, "lowest_plasma_frequency_eV": 3.02, "highest_plasma_frequency_eV": 3.58, "resistivity_times_mean_free_path_along_best_axis_1e-16_ohm_m2": 14.5, "resistivity_times_mean_free_path_along_worst_axis_1e-16_ohm_m2": 20.5, "spin_polarisation_of_current_percent": 32}, "structure": {"cell": {"a": 5.088, "b": 4.806, "c": 6.641}, "sites": [["Ti", "4e", 0, 0.25, 0.6335], ["Mn", "4c", 0.25, 0.25, 0.25], ["Co", "4a", 0, 0, 0]], "relaxed_in": "r²SCAN", "starting_structure": "a calculated one from the Alexandria database"}, "ground_state": {"method": "r²SCAN", "program": "dft", "energy_above_hull_meV_per_atom": 53, "magnetic_order": "ferrimagnetic"}, "notes_on_the_results": {"notes": ["The plasma frequency is 3.58 eV along b, 3.34 along a and 3.02 along c, with a root mean square of 3.32.", "The resistivity times λ is 14.5 × 10⁻¹⁶ Ω m² along b, 15.4 along a and 20.5 along c, with a harmonic mean of 16.4.", "The mean plasma frequency is 2.70 eV for the majority spin and 1.93 eV for the minority spin, which add in squares. In these sums the two spins have 0.25 and 0.27 states per eV and atom, with root-mean-square velocities of 3.92 and 2.65 × 10⁵ m/s. With one relaxation time, the current's spin polarisation is 32%, in favour of the majority spin."]}, "run_times": {"this_property": ["r²SCAN single point with band energies, 3 runs (6 atoms, 10×10×10 k-mesh, spin-polarised): from 15 s (bands at 171 k-points) to 23 s (bands at 320 k-points) on 16 vCPUs (AMD EPYC), summing to 55 s.", "BoltzTraP2, band interpolation and Boltzmann transport, 2 runs (6 atoms): 7 s (10 bands, 171 irreducible k-points) and 10 s (12 bands, 428 irreducible k-points) on 4 vCPUs (AMD EPYC).", "Together these used 16 vCPU-minutes."]}}